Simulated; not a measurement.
{"formula": "W3MoSe4S4", "space_group": "P-6m2", "property": "Bader charges", "method": {"name": "r²SCAN+rVV10, with Bader's analysis of the density", "program": "our DFT code", "known_error": "In our tests on over 100 crystals, our DFT code's and VASP's mean charges of an element differed by 0.01 e in the median, and by about 0.3 e at most, in perchlorates, where our DFT code's match a calculation with all the electrons."}, "notes": ["Sites are numbered by element in the order of the structure's list, and are given only where an element's atoms differ by 0.05 e or more.", "A Bader charge is not an oxidation state: in a salt it's usually smaller, and in an alloy it also counts how the atoms share the space.", "Our own script averages the atoms' charges, and gives any maximum of the density on a bond between two like atoms of a non-metal or metalloid to those atoms.", "The values leave out spin–orbit coupling.", "The remaining notes are on the crystal's structure and ground state.", "With spin–orbit coupling a gap in r²SCAN+rVV10 is usually too narrow, so it needn't be nearer the real one than the gap without."], "caution": "The crystal's structure or ground state is in some doubt; see the notes after the results.", "structure": {"cell": {"a": 3.232, "c": 25.639}, "sites": [["W", "1a", 0, 0, 0], ["W", "2h", "1/3", "2/3", 0.2501], ["Mo", "1b", 0, 0, 0.5], ["Se", "2h", "1/3", "2/3", 0.0659], ["Se", "2h", "1/3", "2/3", 0.4344], ["S", "2g", 0, 0, 0.19], ["S", "2g", 0, 0, 0.3103]], "relaxed_in": "r²SCAN+rVV10", "starting_structure": "a calculated one from the Alexandria database"}, "values": {"mean_charges_e": {"W": 1.37, "Mo": 1.03, "Se": -0.54, "S": -0.74}, "charges_of_unlike_sites_e": {"W1": 1.15, "W2": 1.48, "Se1": -0.57, "Se2": -0.51}, "mean_basin_volumes_Å3": {"W": 13.3, "Mo": 13.4, "Se": 23.2, "S": 21.4}}, "ground_state": {"method": "r²SCAN+rVV10", "program": "our DFT code", "energy_above_hull_meV_per_atom": 14, "magnetic_order": "none"}, "notes_on_the_results": {"notes": ["The remaining notes are on the crystal's structure and ground state.", "The crystal's relaxation began in space group P3m1 with 12 atoms in the primitive cell, and ended within 0.03 Å of the higher symmetry of space group P-6m2.", "At its size, the gap in r²SCAN+rVV10 is typically 20 to 40% too narrow, by our tests, and can be under half the real one."]}, "run_times": {"this_property": ["Our DFT code, r²SCAN+rVV10 single point with Bader charges (12 atoms, 225 k-points): 53 s on 4 vCPUs (AMD EPYC)."]}}